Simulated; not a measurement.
{"material": "amorphous Ta₀.₉Al₀.₁O₂.₀₆N₀.₂₃ on GaN", "family": "amorphous insulators on GaN and silicon carbide", "design": {"channel": "GaN", "host": "Ta", "guest": "Al", "share": 0.1, "nitrogen": 0.1}, "what": "one periodic stack of amorphous Ta₀.₉Al₀.₁O₂.₀₆N₀.₂₃ and GaN(0001), with two interfaces", "formula": "Al3Ga120Ta29H18N128O74", "method": "Quenched from the melt with the learned potential PET-MAD, and partly relaxed in r²SCAN with the channel's inner planes held. The barriers use this stack's line-up, HSE06 edges for the channel, and dielectric-dependent PBE0 edges for the vibrating glass. The channel is two mirrored halves, whose backs are capped with hydrogen and face each other across a gap.", "check_against_measurements": {"summary": "Barriers for holes were compared with 18 photoemission values from three groups, mostly of simple oxides on GaN. A change of insulator within one group's values was 0.63 eV off, against 1.03 eV for predicting no change, but among the metal oxides alone it was hardly better than predicting no change. Barriers for electrons failed the same check (1.6 eV off, no better than no change), and oxynitrides, the interface's own dipole and the other properties are unchecked.", "properties": {"barrier for holes": {"bar": "missed, with an error in a change of 0.63 eV, where 0.5 was allowed and predicting no change gives 1.03", "least_change_taken_as_resolved": "0.65 eV"}}, "failed": {"barrier for electrons": "an error in a change of 1.63 eV, against a bar of 0.50 and 1.60 for predicting no change"}}, "known_limit": "Against 12 measured cases on GaN and SiC, ten of this method's conduction edges were within about 0.8 eV, as often high as low. MgO's was about 3 eV too low, and that of an oxide of Al and Ti 1.5 eV too high. So a change in the barrier for electrons between insulators was no better than predicting none.", "caveats": ["By our own rule, a cell is partly crystallised if its cations' strongest Bragg peak is over half a perfect crystal's. Glassy ones have 0.15 to 0.4 of it, and some lie between.", "The hybrid's gaps of these glasses can miss those of real films by about 2 eV either way. Silica's is 9.9 eV against a measured 8.9 (Afanas'ev and Stesmans, 2000), and MgO's barriers on GaN are 2.3 eV for holes and 0.1 for electrons, against a measured 1.2 and 2.8 (Supardan and colleagues, 2019)."], "against_photoemission": "This very pair wasn't compared. In the check's Ta₂O₅ on GaN, the insulator's conduction edge over the channel's valence edge is 0.78 eV above one group's measured value, and the barrier for holes is 0.44 eV above one group's measured value. Nitrogen moves the valence edge, and this design may miss by another amount.", "quench_ps": 13.8, "partly_crystallised": false, "strongest_bragg_peak_of_the_cations": 0.318, "barriers_ev": {"electrons": 0.855, "holes": 0.954}, "r2scan_gap_at_one_k_point_ev": 2.24, "largest_force_left_ev_angstrom": 0.123, "structure_from_learned_potential": {"lattice_angstrom": [[9.567, 5.524, 0.0], [-9.567, 5.524, 0.0], [0.0, 0.0, 46.291]], "sites_fractional": [["Ga", 0.9928, 0.4957, 0.6046], ["Ga", 0.1572, 0.8268, 0.6038], ["Ga", 0.9988, 0.9967, 0.6051], ["Ga", 0.1688, 0.3331, 0.6057], ["Ga", 0.3276, 0.6654, 0.6036], ["Ga", 0.343, 0.1593, 0.6068], ["Ga", 0.4965, 0.5009, 0.6051], ["Ga", 0.6674, 0.8366, 0.6054], ["Ga", 0.4924, 0.9991, 0.613], ["Ga", 0.6625, 0.3311, 0.6047], ["Ga", 0.8265, 0.6629, 0.6052], ["Ga", 0.8338, 0.1642, 0.6062], ["N", 0.1591, 0.6618, 0.5908], ["N", 0.3277, 0.9882, 0.592], ["N", 0.1719, 0.1638, 0.5942], ["N", 0.3316, 0.5003, 0.591], ["N", 0.4977, 0.8341, 0.5935], ["N", 0.4961, 0.3337, 0.592], ["N", 0.6629, 0.6665, 0.5917], ["N", 0.835, 0.0005, 0.5912], ["N", 0.6629, 0.1607, 0.5943], ["N", 0.8289, 0.4981, 0.591], ["N", 0.9923, 0.8289, 0.5912], ["N", 0.9999, 0.3316, 0.5926], ["Ga", 0.1656, 0.6661, 0.5492], ["Ga", 0.3338, 0.9984, 0.5503], ["Ga", 0.1681, 0.1662, 0.5508], ["Ga", 0.3335, 0.5002, 0.5494], ["Ga", 0.5001, 0.8347, 0.551], ["Ga", 0.4993, 0.3335, 0.5499], ["Ga", 0.6663, 0.6669, 0.5499], ["Ga", 0.8335, 1.0, 0.5496], ["Ga", 0.6653, 0.1643, 0.5512], ["Ga", 0.8328, 0.5001, 0.5495], ["Ga", 0.9988, 0.8326, 0.5494], ["Ga", 0.9999, 0.333, 0.5501], ["N", 0.0, 0.5, 0.5362], ["N", 0.1667, 0.8333, 0.5362], ["N", 0.0, 0.0, 0.5362], ["N", 0.1667, 0.3333, 0.5362], ["N", 0.3333, 0.6667, 0.5362], ["N", 0.3333, 0.1667, 0.5362], ["N", 0.5, 0.5, 0.5362], ["N", 0.6667, 0.8333, 0.5362], ["N", 0.5, 0.0, 0.5362], ["N", 0.6667, 0.3333, 0.5362], ["N", 0.8333, 0.6667, 0.5362], ["N", 0.8333, 0.1667, 0.5362], ["Ga", 0.0, 0.5, 0.4939], ["Ga", 0.1667, 0.8333, 0.4939], ["Ga", 0.0, 0.0, 0.4939], ["Ga", 0.1667, 0.3333, 0.4939], ["Ga", 0.3333, 0.6667, 0.4939], ["Ga", 0.3333, 0.1667, 0.4939], ["Ga", 0.5, 0.5, 0.4939], ["Ga", 0.6667, 0.8333, 0.4939], ["Ga", 0.5, 0.0, 0.4939], ["Ga", 0.6667, 0.3333, 0.4939], ["Ga", 0.8333, 0.6667, 0.4939], ["Ga", 0.8333, 0.1667, 0.4939], ["N", 0.1667, 0.6667, 0.4801], ["N", 0.3333, 1.0, 0.4801], ["N", 0.1667, 0.1667, 0.4801], ["N", 0.3333, 0.5, 0.4801], ["N", 0.5, 0.8333, 0.4801], ["N", 0.5, 0.3333, 0.4801], ["N", 0.6667, 0.6667, 0.4801], ["N", 0.8333, 1.0, 0.4801], ["N", 0.6667, 0.1667, 0.4801], ["N", 0.8333, 0.5, 0.4801], ["N", 0.0, 0.8333, 0.4801], ["N", 1.0, 0.3333, 0.4801], ["Ga", 0.1667, 0.6667, 0.4378], ["Ga", 0.3333, 1.0, 0.4378], ["Ga", 0.1667, 0.1667, 0.4378], ["Ga", 0.3333, 0.5, 0.4378], ["Ga", 0.5, 0.8333, 0.4378], ["Ga", 0.5, 0.3333, 0.4378], ["Ga", 0.6667, 0.6667, 0.4378], ["Ga", 0.8333, 1.0, 0.4378], ["Ga", 0.6667, 0.1667, 0.4378], ["Ga", 0.8333, 0.5, 0.4378], ["Ga", 0.0, 0.8333, 0.4378], ["Ga", 1.0, 0.3333, 0.4378], ["N", 0.0, 0.5, 0.424], ["N", 0.1667, 0.8333, 0.424], ["N", 0.0, 0.0, 0.424], ["N", 0.1667, 0.3333, 0.424], ["N", 0.3333, 0.6667, 0.424], ["N", 0.3333, 0.1667, 0.424], ["N", 0.5, 0.5, 0.424], ["N", 0.6667, 0.8333, 0.424], ["N", 0.5, 0.0, 0.424], ["N", 0.6667, 0.3333, 0.424], ["N", 0.8333, 0.6667, 0.424], ["N", 0.8333, 0.1667, 0.424], ["Ga", 0.0, 0.5, 0.3817], ["Ga", 0.1667, 0.8333, 0.3817], ["Ga", 0.0, 0.0, 0.3817], ["Ga", 0.1667, 0.3333, 0.3817], ["Ga", 0.3333, 0.6667, 0.3817], ["Ga", 0.3333, 0.1667, 0.3817], ["Ga", 0.5, 0.5, 0.3817], ["Ga", 0.6667, 0.8333, 0.3817], ["Ga", 0.5, 0.0, 0.3817], ["Ga", 0.6667, 0.3333, 0.3817], ["Ga", 0.8333, 0.6667, 0.3817], ["Ga", 0.8333, 0.1667, 0.3817], ["N", 0.1667, 0.6667, 0.3679], ["N", 0.3333, 1.0, 0.3679], ["N", 0.1667, 0.1667, 0.3679], ["N", 0.3333, 0.5, 0.3679], ["N", 0.5, 0.8333, 0.3679], ["N", 0.5, 0.3333, 0.3679], ["N", 0.6667, 0.6667, 0.3679], ["N", 0.8333, 1.0, 0.3679], ["N", 0.6667, 0.1667, 0.3679], ["N", 0.8333, 0.5, 0.3679], ["N", 0.0, 0.8333, 0.3679], ["N", 1.0, 0.3333, 0.3679], ["H", 0.3333, 1.0, 0.3458], ["H", 0.1667, 0.1667, 0.3458], ["H", 0.3333, 0.5, 0.3458], ["H", 0.5, 0.8333, 0.3458], ["H", 0.6667, 0.6667, 0.3458], ["H", 0.6667, 0.1667, 0.3458], ["H", 0.8333, 0.5, 0.3458], ["H", 0.0, 0.8333, 0.3458], ["H", 1.0, 0.3333, 0.3458], ["Ga", 0.0055, 0.5063, 0.9998], ["Ga", 0.1662, 0.8325, 0.9991], ["Ga", 0.9979, 0.999, 0.0018], ["Ga", 0.1703, 0.3326, 0.999], ["Ga", 0.3243, 0.6561, 0.9991], ["Ga", 0.332, 0.1626, 0.9989], ["Ga", 0.5019, 0.4967, 0.001], ["Ga", 0.6653, 0.8323, 0.0019], ["Ga", 0.4996, 0.998, 0.0005], ["Ga", 0.6667, 0.3322, 0.9997], ["Ga", 0.8327, 0.6643, 0.0004], ["Ga", 0.8359, 0.1717, 0.0019], ["N", 0.1666, 0.6698, 0.0147], ["N", 0.3325, 0.9964, 0.0134], ["N", 0.165, 0.165, 0.0141], ["N", 0.3363, 0.496, 0.014], ["N", 0.4943, 0.8269, 0.0127], ["N", 0.4993, 0.3282, 0.0137], ["N", 0.6676, 0.6658, 0.0143], ["N", 0.8323, 0.0025, 0.0144], ["N", 0.6652, 0.166, 0.0142], ["N", 0.8327, 0.4987, 0.0139], ["N", 0.9986, 0.8317, 0.0136], ["N", 0.0069, 0.3392, 0.0136], ["Ga", 0.1667, 0.6672, 0.0561], ["Ga", 0.3328, 0.9994, 0.0556], ["Ga", 0.1671, 0.1672, 0.0559], ["Ga", 0.3336, 0.4993, 0.0559], ["Ga", 0.4983, 0.8319, 0.0556], ["Ga", 0.4998, 0.3321, 0.0558], ["Ga", 0.6669, 0.6661, 0.0563], ["Ga", 0.8336, 0.0007, 0.0565], ["Ga", 0.6662, 0.1669, 0.0562], ["Ga", 0.8333, 0.4997, 0.0559], ["Ga", 0.0002, 0.8328, 0.056], ["Ga", 0.0022, 0.3351, 0.0558], ["N", 0.0, 0.5, 0.0699], ["N", 0.1667, 0.8333, 0.0699], ["N", 0.0, 0.0, 0.0699], ["N", 0.1667, 0.3333, 0.0699], ["N", 0.3333, 0.6667, 0.0699], ["N", 0.3333, 0.1667, 0.0699], ["N", 0.5, 0.5, 0.0699], ["N", 0.6667, 0.8333, 0.0699], ["N", 0.5, 0.0, 0.0699], ["N", 0.6667, 0.3333, 0.0699], ["N", 0.8333, 0.6667, 0.0699], ["N", 0.8333, 0.1667, 0.0699], ["Ga", 0.0, 0.5, 0.1122], ["Ga", 0.1667, 0.8333, 0.1122], ["Ga", 0.0, 0.0, 0.1122], ["Ga", 0.1667, 0.3333, 0.1122], ["Ga", 0.3333, 0.6667, 0.1122], ["Ga", 0.3333, 0.1667, 0.1122], ["Ga", 0.5, 0.5, 0.1122], ["Ga", 0.6667, 0.8333, 0.1122], ["Ga", 0.5, 0.0, 0.1122], ["Ga", 0.6667, 0.3333, 0.1122], ["Ga", 0.8333, 0.6667, 0.1122], ["Ga", 0.8333, 0.1667, 0.1122], ["N", 0.1667, 0.6667, 0.126], ["N", 0.3333, 1.0, 0.126], ["N", 0.1667, 0.1667, 0.126], ["N", 0.3333, 0.5, 0.126], ["N", 0.5, 0.8333, 0.126], ["N", 0.5, 0.3333, 0.126], ["N", 0.6667, 0.6667, 0.126], ["N", 0.8333, 1.0, 0.126], ["N", 0.6667, 0.1667, 0.126], ["N", 0.8333, 0.5, 0.126], ["N", 0.0, 0.8333, 0.126], ["N", 1.0, 0.3333, 0.126], ["Ga", 0.1667, 0.6667, 0.1683], ["Ga", 0.3333, 1.0, 0.1683], ["Ga", 0.1667, 0.1667, 0.1683], ["Ga", 0.3333, 0.5, 0.1683], ["Ga", 0.5, 0.8333, 0.1683], ["Ga", 0.5, 0.3333, 0.1683], ["Ga", 0.6667, 0.6667, 0.1683], ["Ga", 0.8333, 1.0, 0.1683], ["Ga", 0.6667, 0.1667, 0.1683], ["Ga", 0.8333, 0.5, 0.1683], ["Ga", 0.0, 0.8333, 0.1683], ["Ga", 1.0, 0.3333, 0.1683], ["N", 0.0, 0.5, 0.1821], ["N", 0.1667, 0.8333, 0.1821], ["N", 0.0, 0.0, 0.1821], ["N", 0.1667, 0.3333, 0.1821], ["N", 0.3333, 0.6667, 0.1821], ["N", 0.3333, 0.1667, 0.1821], ["N", 0.5, 0.5, 0.1821], ["N", 0.6667, 0.8333, 0.1821], ["N", 0.5, 0.0, 0.1821], ["N", 0.6667, 0.3333, 0.1821], ["N", 0.8333, 0.6667, 0.1821], ["N", 0.8333, 0.1667, 0.1821], ["Ga", 0.0, 0.5, 0.2244], ["Ga", 0.1667, 0.8333, 0.2244], ["Ga", 0.0, 0.0, 0.2244], ["Ga", 0.1667, 0.3333, 0.2244], ["Ga", 0.3333, 0.6667, 0.2244], ["Ga", 0.3333, 0.1667, 0.2244], ["Ga", 0.5, 0.5, 0.2244], ["Ga", 0.6667, 0.8333, 0.2244], ["Ga", 0.5, 0.0, 0.2244], ["Ga", 0.6667, 0.3333, 0.2244], ["Ga", 0.8333, 0.6667, 0.2244], ["Ga", 0.8333, 0.1667, 0.2244], ["N", 0.1667, 0.6667, 0.2383], ["N", 0.3333, 1.0, 0.2383], ["N", 0.1667, 0.1667, 0.2383], ["N", 0.3333, 0.5, 0.2383], ["N", 0.5, 0.8333, 0.2383], ["N", 0.5, 0.3333, 0.2383], ["N", 0.6667, 0.6667, 0.2383], ["N", 0.8333, 1.0, 0.2383], ["N", 0.6667, 0.1667, 0.2383], ["N", 0.8333, 0.5, 0.2383], ["N", 0.0, 0.8333, 0.2383], ["N", 1.0, 0.3333, 0.2383], ["H", 0.3333, 1.0, 0.2603], ["H", 0.1667, 0.1667, 0.2603], ["H", 0.3333, 0.5, 0.2603], ["H", 0.5, 0.8333, 0.2603], ["H", 0.6667, 0.6667, 0.2603], ["H", 0.6667, 0.1667, 0.2603], ["H", 0.8333, 0.5, 0.2603], ["H", 0.0, 0.8333, 0.2603], ["H", 1.0, 0.3333, 0.2603], ["O", 0.4059, 0.2723, 0.7894], ["Ta", 0.5526, 0.0299, 0.922], ["O", 0.5389, 0.368, 0.905], ["O", 0.1504, 0.8103, 0.7474], ["Ta", 0.8652, 0.3474, 0.9358], ["O", 0.9705, 0.5222, 0.9606], ["O", 0.5342, 0.4919, 0.9617], ["Ta", 0.9989, 0.0023, 0.8817], ["O", 0.8061, 0.6475, 0.6457], ["O", 0.9982, 0.9748, 0.6454], ["O", 0.8382, 0.8645, 0.8578], ["O", 0.6683, 0.672, 0.916], ["Ta", 0.7553, 0.7076, 0.8337], ["O", 0.5176, 0.0094, 0.9607], ["Ta", 0.4621, 0.2222, 0.8763], ["N", 0.6854, 0.5004, 0.8104], ["O", 0.1375, 0.1111, 0.9091], ["Ta", 0.7516, 0.5095, 0.7287], ["O", 0.6987, 0.8436, 0.9628], ["O", 0.9689, 0.5038, 0.6449], ["O", 0.0387, 0.1519, 0.8574], ["O", 0.7205, 0.1933, 0.9122], ["Ta", 0.3654, 0.6814, 0.7602], ["Ta", 0.016, 0.6837, 0.9316], ["O", 0.9617, 0.472, 0.8571], ["N", 0.1563, 0.9647, 0.6969], ["O", 0.5721, 0.6543, 0.8591], ["Ta", 0.2927, 0.9258, 0.7233], ["O", 0.2713, 0.6373, 0.6425], ["O", 0.1466, 0.2194, 0.8064], ["O", 0.7144, 0.8497, 0.6445], ["Ta", 0.2265, 0.9174, 0.8364], ["O", 0.313, 0.0956, 0.7405], ["O", 0.9949, 0.995, 0.9606], ["O", 0.4288, 0.0788, 0.9034], ["N", 0.4865, 0.6927, 0.6859], ["Ta", 0.1373, 0.6439, 0.6682], ["O", 0.2117, 0.5038, 0.8271], ["O", 0.1747, 0.5489, 0.7619], ["O", 0.7082, 0.9874, 0.6942], ["O", 0.1189, 0.8011, 0.6435], ["Al", 0.163, 0.1412, 0.9462], ["O", 0.6836, 0.3565, 0.9587], ["O", 0.8821, 0.7989, 0.8039], ["O", 0.595, 0.6761, 0.8069], ["O", 0.0379, 0.1314, 0.6935], ["O", 0.2104, 0.2512, 0.7467], ["Ta", 0.4207, 0.6342, 0.8288], ["Ta", 0.984, 0.8002, 0.7692], ["O", 0.4409, 0.1317, 0.6383], ["Ta", 0.6448, 0.681, 0.6701], ["N", 0.5436, 0.8672, 0.9073], ["Ta", 0.7871, 0.4416, 0.8354], ["Ta", 0.5107, 0.8845, 0.6891], ["O", 0.3277, 0.2638, 0.8616], ["O", 0.8297, 0.6707, 0.9582], ["O", 0.6348, 0.3003, 0.8563], ["O", 0.1284, 0.6619, 0.9024], ["Ta", 0.3116, 0.4978, 0.6718], ["O", 0.8471, 0.2213, 0.9637], ["Ta", 0.2266, 0.1753, 0.71], ["Al", 0.8156, 0.4992, 0.663], ["N", 0.4163, 0.834, 0.7331], ["Ta", 0.5272, 0.4684, 0.7876], ["O", 0.2465, 0.583, 0.9646], ["Ta", 0.9872, 0.4911, 0.7767], ["Ta", 0.5383, 0.2198, 0.6748], ["O", 0.0071, 0.6545, 0.7917], ["Ta", 0.5122, 0.689, 0.8976], ["O", 0.4025, 0.7485, 0.7988], ["O", 0.0395, 0.393, 0.9218], ["O", 0.9696, 0.6493, 0.6866], ["O", 0.8675, 0.1476, 0.6449], ["O", 0.2769, 0.8073, 0.6878], ["N", 0.3992, 0.2423, 0.6884], ["O", 0.7224, 0.3772, 0.6935], ["O", 0.2915, 0.3786, 0.7002], ["O", 0.6684, 0.5682, 0.6961], ["O", 0.3031, 0.1379, 0.9608], ["Ta", 0.2032, 0.3196, 0.8435], ["O", 0.4919, 0.0584, 0.6993], ["O", 0.0447, 0.9905, 0.7608], ["O", 0.177, 0.3044, 0.9581], ["O", 0.3616, 0.5447, 0.9159], ["O", 0.3988, 0.0602, 0.8477], ["O", 0.1737, 0.4138, 0.8749], ["O", 0.9683, 0.8121, 0.9136], ["O", 0.1368, 0.8017, 0.9593], ["Ta", 0.213, 0.1449, 0.778], ["N", 0.878, 0.4513, 0.7452], ["O", 0.2002, 0.9696, 0.7996], ["O", 0.207, 0.3616, 0.6443], ["O", 0.3933, 0.4483, 0.8221], ["O", 0.8366, 0.6153, 0.8547], ["O", 0.8414, 0.8365, 0.6876], ["O", 0.11, 0.935, 0.8614], ["O", 0.1643, 0.521, 0.691], ["O", 0.8608, 0.3697, 0.8062], ["O", 0.5942, 0.4324, 0.752], ["Al", 0.2098, 0.4592, 0.9386], ["O", 0.496, 0.5357, 0.6453], ["Ta", 0.8727, 0.0273, 0.672], ["Ta", 0.6562, 0.4886, 0.9352], ["Ta", 0.831, 0.8469, 0.9383], ["O", 0.8529, 0.9732, 0.9094], ["O", 0.5089, 0.9336, 0.6503], ["O", 0.191, 0.7357, 0.8423], ["O", 0.372, 0.6831, 0.8654], ["Ta", 0.0099, 0.8401, 0.6729], ["N", 0.8494, 0.6979, 0.7424], ["Ta", 0.1457, 0.5722, 0.8676], ["O", 0.6744, 0.3599, 0.6435], ["O", 0.4484, 0.5713, 0.7615], ["O", 0.8358, 0.506, 0.9167]]}, "structure_after_r2scan": {"lattice_angstrom": [[9.567, 5.524, 0.0], [-9.567, 5.524, 0.0], [0.0, 0.0, 46.291]], "sites_fractional": [["Ga", 0.9956, 0.4982, 0.6049], ["Ga", 0.1603, 0.8298, 0.6039], ["Ga", 0.0013, 0.9991, 0.6051], ["Ga", 0.1712, 0.3355, 0.6061], ["Ga", 0.3297, 0.6675, 0.6036], ["Ga", 0.3454, 0.1627, 0.6072], ["Ga", 0.4987, 0.5036, 0.6054], ["Ga", 0.6705, 0.839, 0.6055], ["Ga", 0.4961, 0.0006, 0.6124], ["Ga", 0.6647, 0.3328, 0.6049], ["Ga", 0.8284, 0.6643, 0.6053], ["Ga", 0.8362, 0.1665, 0.6061], ["N", 0.1612, 0.6643, 0.5909], ["N", 0.3312, 0.9916, 0.5922], ["N", 0.1741, 0.1664, 0.5942], ["N", 0.3339, 0.5025, 0.5911], ["N", 0.5004, 0.8358, 0.5936], ["N", 0.4991, 0.3368, 0.5922], ["N", 0.6651, 0.6687, 0.5919], ["N", 0.8375, 0.0028, 0.5912], ["N", 0.6652, 0.1627, 0.5942], ["N", 0.8315, 0.5, 0.5911], ["N", 0.9945, 0.8308, 0.5914], ["N", 0.0025, 0.3341, 0.5927], ["Ga", 0.1657, 0.6663, 0.5493], ["Ga", 0.3341, 0.9988, 0.5503], ["Ga", 0.1685, 0.1667, 0.5509], ["Ga", 0.3337, 0.5004, 0.5496], ["Ga", 0.5005, 0.8349, 0.5509], ["Ga", 0.4996, 0.334, 0.55], ["Ga", 0.6665, 0.667, 0.5499], ["Ga", 0.8338, 0.0003, 0.5497], ["Ga", 0.6656, 0.1647, 0.5512], ["Ga", 0.8332, 0.5003, 0.5496], ["Ga", 0.9989, 0.8327, 0.5496], ["Ga", 0.0003, 0.3334, 0.5503], ["N", 0.0, 0.5, 0.5362], ["N", 0.1667, 0.8333, 0.5362], ["N", 0.0, 0.0, 0.5362], ["N", 0.1667, 0.3333, 0.5362], ["N", 0.3333, 0.6667, 0.5362], ["N", 0.3333, 0.1667, 0.5362], ["N", 0.5, 0.5, 0.5362], ["N", 0.6667, 0.8333, 0.5362], ["N", 0.5, 0.0, 0.5362], ["N", 0.6667, 0.3333, 0.5362], ["N", 0.8333, 0.6667, 0.5362], ["N", 0.8333, 0.1667, 0.5362], ["Ga", 0.0, 0.5, 0.4939], ["Ga", 0.1667, 0.8333, 0.4939], ["Ga", 0.0, 0.0, 0.4939], ["Ga", 0.1667, 0.3333, 0.4939], ["Ga", 0.3333, 0.6667, 0.4939], ["Ga", 0.3333, 0.1667, 0.4939], ["Ga", 0.5, 0.5, 0.4939], ["Ga", 0.6667, 0.8333, 0.4939], ["Ga", 0.5, 0.0, 0.4939], ["Ga", 0.6667, 0.3333, 0.4939], ["Ga", 0.8333, 0.6667, 0.4939], ["Ga", 0.8333, 0.1667, 0.4939], ["N", 0.1667, 0.6667, 0.4801], ["N", 0.3333, 1.0, 0.4801], ["N", 0.1667, 0.1667, 0.4801], ["N", 0.3333, 0.5, 0.4801], ["N", 0.5, 0.8333, 0.4801], ["N", 0.5, 0.3333, 0.4801], ["N", 0.6667, 0.6667, 0.4801], ["N", 0.8333, 1.0, 0.4801], ["N", 0.6667, 0.1667, 0.4801], ["N", 0.8333, 0.5, 0.4801], ["N", 0.0, 0.8333, 0.4801], ["N", 1.0, 0.3333, 0.4801], ["Ga", 0.1667, 0.6667, 0.4378], ["Ga", 0.3333, 1.0, 0.4378], ["Ga", 0.1667, 0.1667, 0.4378], ["Ga", 0.3333, 0.5, 0.4378], ["Ga", 0.5, 0.8333, 0.4378], ["Ga", 0.5, 0.3333, 0.4378], ["Ga", 0.6667, 0.6667, 0.4378], ["Ga", 0.8333, 1.0, 0.4378], ["Ga", 0.6667, 0.1667, 0.4378], ["Ga", 0.8333, 0.5, 0.4378], ["Ga", 0.0, 0.8333, 0.4378], ["Ga", 1.0, 0.3333, 0.4378], ["N", 0.0, 0.5, 0.424], ["N", 0.1667, 0.8333, 0.424], ["N", 0.0, 0.0, 0.424], ["N", 0.1667, 0.3333, 0.424], ["N", 0.3333, 0.6667, 0.424], ["N", 0.3333, 0.1667, 0.424], ["N", 0.5, 0.5, 0.424], ["N", 0.6667, 0.8333, 0.424], ["N", 0.5, 0.0, 0.424], ["N", 0.6667, 0.3333, 0.424], ["N", 0.8333, 0.6667, 0.424], ["N", 0.8333, 0.1667, 0.424], ["Ga", 0.0, 0.5, 0.3817], ["Ga", 0.1667, 0.8333, 0.3817], ["Ga", 0.0, 0.0, 0.3817], ["Ga", 0.1667, 0.3333, 0.3817], ["Ga", 0.3333, 0.6667, 0.3817], ["Ga", 0.3333, 0.1667, 0.3817], ["Ga", 0.5, 0.5, 0.3817], ["Ga", 0.6667, 0.8333, 0.3817], ["Ga", 0.5, 0.0, 0.3817], ["Ga", 0.6667, 0.3333, 0.3817], ["Ga", 0.8333, 0.6667, 0.3817], ["Ga", 0.8333, 0.1667, 0.3817], ["N", 0.1667, 0.6667, 0.3679], ["N", 0.3333, 1.0, 0.3679], ["N", 0.1667, 0.1667, 0.3679], ["N", 0.3333, 0.5, 0.3679], ["N", 0.5, 0.8333, 0.3679], ["N", 0.5, 0.3333, 0.3679], ["N", 0.6667, 0.6667, 0.3679], ["N", 0.8333, 1.0, 0.3679], ["N", 0.6667, 0.1667, 0.3679], ["N", 0.8333, 0.5, 0.3679], ["N", 0.0, 0.8333, 0.3679], ["N", 1.0, 0.3333, 0.3679], ["H", 0.3333, 1.0, 0.3458], ["H", 0.1667, 0.1667, 0.3458], ["H", 0.3333, 0.5, 0.3458], ["H", 0.5, 0.8333, 0.3458], ["H", 0.6667, 0.6667, 0.3458], ["H", 0.6667, 0.1667, 0.3458], ["H", 0.8333, 0.5, 0.3458], ["H", 0.0, 0.8333, 0.3458], ["H", 1.0, 0.3333, 0.3458], ["Ga", 0.0062, 0.5077, 0.9999], ["Ga", 0.167, 0.8339, 0.9994], ["Ga", 0.9988, 0.0004, 0.0018], ["Ga", 0.1712, 0.3342, 0.9991], ["Ga", 0.3251, 0.6575, 0.9992], ["Ga", 0.3329, 0.1639, 0.9991], ["Ga", 0.5029, 0.4981, 0.0012], ["Ga", 0.6665, 0.8339, 0.0018], ["Ga", 0.5005, 0.9999, 0.0006], ["Ga", 0.6677, 0.3339, 0.9995], ["Ga", 0.8336, 0.6662, 0.0003], ["Ga", 0.8367, 0.1735, 0.002], ["N", 0.1674, 0.6709, 0.0148], ["N", 0.3334, 0.9978, 0.0136], ["N", 0.1657, 0.1663, 0.0142], ["N", 0.3372, 0.4972, 0.0141], ["N", 0.4956, 0.8285, 0.0126], ["N", 0.5004, 0.3296, 0.0137], ["N", 0.6686, 0.6674, 0.0144], ["N", 0.8335, 0.0044, 0.0144], ["N", 0.6663, 0.1679, 0.0142], ["N", 0.8335, 0.5004, 0.0139], ["N", 0.9993, 0.8333, 0.0137], ["N", 0.0079, 0.3408, 0.0137], ["Ga", 0.1666, 0.6674, 0.0562], ["Ga", 0.3329, 0.9995, 0.0557], ["Ga", 0.1671, 0.1674, 0.056], ["Ga", 0.3336, 0.4994, 0.056], ["Ga", 0.4984, 0.8321, 0.0556], ["Ga", 0.4999, 0.3323, 0.0558], ["Ga", 0.6671, 0.6663, 0.0563], ["Ga", 0.8338, 0.001, 0.0565], ["Ga", 0.6662, 0.1672, 0.0562], ["Ga", 0.8333, 0.4999, 0.0559], ["Ga", 0.0002, 0.8329, 0.056], ["Ga", 0.0023, 0.3354, 0.0559], ["N", 0.0, 0.5, 0.0699], ["N", 0.1667, 0.8333, 0.0699], ["N", 0.0, 0.0, 0.0699], ["N", 0.1667, 0.3333, 0.0699], ["N", 0.3333, 0.6667, 0.0699], ["N", 0.3333, 0.1667, 0.0699], ["N", 0.5, 0.5, 0.0699], ["N", 0.6667, 0.8333, 0.0699], ["N", 0.5, 0.0, 0.0699], ["N", 0.6667, 0.3333, 0.0699], ["N", 0.8333, 0.6667, 0.0699], ["N", 0.8333, 0.1667, 0.0699], ["Ga", 0.0, 0.5, 0.1122], ["Ga", 0.1667, 0.8333, 0.1122], ["Ga", 0.0, 0.0, 0.1122], ["Ga", 0.1667, 0.3333, 0.1122], ["Ga", 0.3333, 0.6667, 0.1122], ["Ga", 0.3333, 0.1667, 0.1122], ["Ga", 0.5, 0.5, 0.1122], ["Ga", 0.6667, 0.8333, 0.1122], ["Ga", 0.5, 0.0, 0.1122], ["Ga", 0.6667, 0.3333, 0.1122], ["Ga", 0.8333, 0.6667, 0.1122], ["Ga", 0.8333, 0.1667, 0.1122], ["N", 0.1667, 0.6667, 0.126], ["N", 0.3333, 1.0, 0.126], ["N", 0.1667, 0.1667, 0.126], ["N", 0.3333, 0.5, 0.126], ["N", 0.5, 0.8333, 0.126], ["N", 0.5, 0.3333, 0.126], ["N", 0.6667, 0.6667, 0.126], ["N", 0.8333, 1.0, 0.126], ["N", 0.6667, 0.1667, 0.126], ["N", 0.8333, 0.5, 0.126], ["N", 0.0, 0.8333, 0.126], ["N", 1.0, 0.3333, 0.126], ["Ga", 0.1667, 0.6667, 0.1683], ["Ga", 0.3333, 1.0, 0.1683], ["Ga", 0.1667, 0.1667, 0.1683], ["Ga", 0.3333, 0.5, 0.1683], ["Ga", 0.5, 0.8333, 0.1683], ["Ga", 0.5, 0.3333, 0.1683], ["Ga", 0.6667, 0.6667, 0.1683], ["Ga", 0.8333, 1.0, 0.1683], ["Ga", 0.6667, 0.1667, 0.1683], ["Ga", 0.8333, 0.5, 0.1683], ["Ga", 0.0, 0.8333, 0.1683], ["Ga", 1.0, 0.3333, 0.1683], ["N", 0.0, 0.5, 0.1821], ["N", 0.1667, 0.8333, 0.1821], ["N", 0.0, 0.0, 0.1821], ["N", 0.1667, 0.3333, 0.1821], ["N", 0.3333, 0.6667, 0.1821], ["N", 0.3333, 0.1667, 0.1821], ["N", 0.5, 0.5, 0.1821], ["N", 0.6667, 0.8333, 0.1821], ["N", 0.5, 0.0, 0.1821], ["N", 0.6667, 0.3333, 0.1821], ["N", 0.8333, 0.6667, 0.1821], ["N", 0.8333, 0.1667, 0.1821], ["Ga", 0.0, 0.5, 0.2244], ["Ga", 0.1667, 0.8333, 0.2244], ["Ga", 0.0, 0.0, 0.2244], ["Ga", 0.1667, 0.3333, 0.2244], ["Ga", 0.3333, 0.6667, 0.2244], ["Ga", 0.3333, 0.1667, 0.2244], ["Ga", 0.5, 0.5, 0.2244], ["Ga", 0.6667, 0.8333, 0.2244], ["Ga", 0.5, 0.0, 0.2244], ["Ga", 0.6667, 0.3333, 0.2244], ["Ga", 0.8333, 0.6667, 0.2244], ["Ga", 0.8333, 0.1667, 0.2244], ["N", 0.1667, 0.6667, 0.2383], ["N", 0.3333, 1.0, 0.2383], ["N", 0.1667, 0.1667, 0.2383], ["N", 0.3333, 0.5, 0.2383], ["N", 0.5, 0.8333, 0.2383], ["N", 0.5, 0.3333, 0.2383], ["N", 0.6667, 0.6667, 0.2383], ["N", 0.8333, 1.0, 0.2383], ["N", 0.6667, 0.1667, 0.2383], ["N", 0.8333, 0.5, 0.2383], ["N", 0.0, 0.8333, 0.2383], ["N", 1.0, 0.3333, 0.2383], ["H", 0.3333, 1.0, 0.2603], ["H", 0.1667, 0.1667, 0.2603], ["H", 0.3333, 0.5, 0.2603], ["H", 0.5, 0.8333, 0.2603], ["H", 0.6667, 0.6667, 0.2603], ["H", 0.6667, 0.1667, 0.2603], ["H", 0.8333, 0.5, 0.2603], ["H", 0.0, 0.8333, 0.2603], ["H", 1.0, 0.3333, 0.2603], ["O", 0.4091, 0.2822, 0.7894], ["Ta", 0.5528, 0.0351, 0.9223], ["O", 0.54, 0.372, 0.9055], ["O", 0.1569, 0.8189, 0.7474], ["Ta", 0.867, 0.3502, 0.9358], ["O", 0.9725, 0.5251, 0.9608], ["O", 0.5356, 0.4944, 0.962], ["Ta", 0.0041, 0.0119, 0.8812], ["O", 0.8079, 0.6491, 0.6458], ["O", 0.0034, 0.9813, 0.6454], ["O", 0.8448, 0.8731, 0.8577], ["O", 0.6713, 0.6756, 0.9161], ["Ta", 0.7617, 0.7153, 0.8338], ["O", 0.5187, 0.0142, 0.961], ["Ta", 0.4661, 0.2276, 0.8761], ["N", 0.686, 0.5032, 0.8113], ["O", 0.1405, 0.117, 0.9093], ["Ta", 0.7613, 0.521, 0.7292], ["O", 0.7032, 0.8478, 0.963], ["O", 0.9756, 0.5105, 0.6451], ["O", 0.0426, 0.1623, 0.8576], ["O", 0.7219, 0.1965, 0.9126], ["Ta", 0.3723, 0.6897, 0.7601], ["Ta", 0.0185, 0.6874, 0.9319], ["O", 0.9665, 0.479, 0.8581], ["N", 0.1625, 0.9734, 0.6968], ["O", 0.5804, 0.6666, 0.8588], ["Ta", 0.2986, 0.9348, 0.7232], ["O", 0.2766, 0.6448, 0.6425], ["O", 0.15, 0.2284, 0.8065], ["O", 0.7203, 0.8552, 0.6444], ["Ta", 0.232, 0.9252, 0.8362], ["O", 0.3161, 0.103, 0.7407], ["O", 0.9976, 0.9974, 0.9607], ["O", 0.4293, 0.0836, 0.9032], ["N", 0.4929, 0.7023, 0.6856], ["Ta", 0.1439, 0.652, 0.6686], ["O", 0.2175, 0.5132, 0.8274], ["O", 0.1829, 0.5581, 0.7623], ["O", 0.7144, 0.9939, 0.6946], ["O", 0.1248, 0.8075, 0.6436], ["Al", 0.1645, 0.1436, 0.9463], ["O", 0.6857, 0.3604, 0.9588], ["O", 0.888, 0.8047, 0.8039], ["O", 0.6015, 0.6823, 0.8067], ["O", 0.0429, 0.1381, 0.6933], ["O", 0.2135, 0.2588, 0.7467], ["Ta", 0.4284, 0.6445, 0.8287], ["Ta", 0.9904, 0.808, 0.7692], ["O", 0.4414, 0.1411, 0.639], ["Ta", 0.6507, 0.6873, 0.6703], ["N", 0.5459, 0.8707, 0.9087], ["Ta", 0.7919, 0.4481, 0.8358], ["Ta", 0.517, 0.8928, 0.6892], ["O", 0.3319, 0.2712, 0.8616], ["O", 0.832, 0.6744, 0.9585], ["O", 0.6415, 0.3068, 0.8574], ["O", 0.133, 0.6666, 0.9031], ["Ta", 0.3173, 0.5048, 0.6717], ["O", 0.8489, 0.2254, 0.964], ["Ta", 0.233, 0.1845, 0.7101], ["Al", 0.8225, 0.5044, 0.663], ["N", 0.4224, 0.8431, 0.7329], ["Ta", 0.533, 0.4779, 0.7874], ["O", 0.2473, 0.5842, 0.9649], ["Ta", 0.9958, 0.5014, 0.7773], ["Ta", 0.5432, 0.2265, 0.675], ["O", 0.0185, 0.6656, 0.7923], ["Ta", 0.5142, 0.6943, 0.8977], ["O", 0.41, 0.7579, 0.7988], ["O", 0.0414, 0.3947, 0.9222], ["O", 0.9746, 0.6565, 0.6868], ["O", 0.8701, 0.1526, 0.6448], ["O", 0.2837, 0.8161, 0.6877], ["N", 0.4065, 0.2519, 0.6893], ["O", 0.729, 0.3882, 0.6938], ["O", 0.2986, 0.3882, 0.7004], ["O", 0.6726, 0.5786, 0.6972], ["O", 0.3047, 0.1408, 0.9611], ["Ta", 0.2088, 0.3288, 0.8434], ["O", 0.4982, 0.0674, 0.7], ["O", 0.0477, 0.9977, 0.7615], ["O", 0.1784, 0.3065, 0.9584], ["O", 0.3656, 0.5496, 0.9165], ["O", 0.404, 0.0672, 0.8476], ["O", 0.1787, 0.4214, 0.8753], ["O", 0.9715, 0.8158, 0.9139], ["O", 0.1385, 0.8047, 0.9598], ["Ta", 0.2168, 0.1535, 0.7781], ["N", 0.8859, 0.4619, 0.7457], ["O", 0.2084, 0.9812, 0.7996], ["O", 0.21, 0.3668, 0.6446], ["O", 0.3986, 0.4579, 0.8224], ["O", 0.8437, 0.6239, 0.8544], ["O", 0.8475, 0.8433, 0.6874], ["O", 0.1174, 0.9463, 0.8614], ["O", 0.1734, 0.5315, 0.6913], ["O", 0.8692, 0.3806, 0.8069], ["O", 0.6052, 0.4416, 0.7528], ["Al", 0.2124, 0.4617, 0.9387], ["O", 0.4996, 0.5403, 0.6457], ["Ta", 0.878, 0.0339, 0.672], ["Ta", 0.6576, 0.4931, 0.9352], ["Ta", 0.8332, 0.8505, 0.9378], ["O", 0.8566, 0.9785, 0.9092], ["O", 0.5157, 0.9459, 0.6504], ["O", 0.1986, 0.7447, 0.8432], ["O", 0.3782, 0.6888, 0.866], ["Ta", 0.0172, 0.8485, 0.6729], ["N", 0.8533, 0.7092, 0.7427], ["Ta", 0.1506, 0.5796, 0.8678], ["O", 0.6831, 0.3619, 0.6436], ["O", 0.457, 0.5814, 0.7611], ["O", 0.838, 0.51, 0.9171]]}, "definitions": "The barrier for holes is the channel's valence edge less the insulator's, and that for electrons is the insulator's conduction edge less the channel's. By our own rule, the glass's valence edge passes over one filled level for every 20 anions, which in oxides usually puts it 0.2 to 0.7 eV under the highest, and with nitrogen can put it further. Its conduction edge passes over up to as many empty levels that are spread over fewer than ten atoms.", "run_times": ["r²SCAN and HSE06 on the channel's crystal (4 atoms): 11 s on 16 vCPUs (Intel Xeon).", "melt, quench and vibrations of the glass with PET-MAD, 6 runs (102 atoms): 1,990 to 2,367 s each on 4 vCPUs (AMD EPYC).", "r²SCAN relaxation of the glass in the DFT code, 6 runs (102 atoms): 331 to 698 s each on 16 vCPUs (Intel Xeon).", "levels of the glass in the DFT code, once with HSE06 and twice with dielectric-dependent PBE0, 6 runs (102 atoms): 320 to 874 s each on 16 vCPUs (Intel Xeon).", "melt and quench of the insulator on the channel with PET-MAD, 10 runs (282 atoms): 1,051 to 4,393 s each on 16 vCPUs (AMD EPYC, Intel Xeon).", "r²SCAN relaxation of the stack in the DFT code, 10 runs (372 atoms): 509 to 1,894 s each on 16 vCPUs (Intel Xeon)."]}